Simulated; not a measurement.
{"formula": "Mg2FeAsO6", "space_group": "R3", "property": "altermagnetism and spin splitting", "method": {"name": "r²SCAN+U (U = 2.5 eV on Fe)", "program": "dft", "known_error": "Its classing of a given order agreed with a second analysis for all 137 antiferromagnets in our tests, so it is as sure as the calculated order and structure."}, "notes": ["The remaining notes are on the crystal's structure and ground state.", "In our tests on oxides, the gap in r²SCAN with a U missed measured ones by 0.5 eV on average, and was about as often too wide as too narrow.", "r²SCAN+U can choose the wrong magnetic order, or give one to a crystal that really has none."], "structure": {"cell": {"a": 5.029, "c": 13.403}, "sites": [["Mg", "3a", 0, 0, 0], ["Mg", "3a", 0, 0, 0.493], ["Fe", "3a", 0, 0, 0.2126], ["As", "3a", 0, 0, 0.7026], ["O", "9b", 0.0042, 0.3775, 0.4366], ["O", "9b", 0.0551, 0.6867, 0.2775]], "relaxed_in": "r²SCAN+U (U = 2.5 eV on Fe)", "starting_structure": "a calculated one from the Alexandria database"}, "values": {"is_altermagnet": false, "largest_spin_moment_within_a_sphere_μB": 3.93}, "ground_state": {"method": "r²SCAN+U", "program": "dft", "energy_above_hull_meV_per_atom": 80, "magnetic_order": "antiferromagnetic"}, "notes_on_the_results": {"notes": ["In the calculated order, spins are opposed in 2/3 of the Fe–Fe pairs at 5.03 Å and in 2/3 at 5.33 Å. The real crystal's pattern can be another.", "It isn't an altermagnet, since a translation takes one spin's atoms to the other's, which makes the two spins' bands the same at every k-point. None of the orders that were searched is one."]}}